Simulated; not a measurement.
{"formula": "TlSr2NbO6", "space_group": "P2_1/c", "property": "relaxed structure and formation energy", "method": {"name": "r²SCAN", "program": "dft", "known_error": "On oxides and halides in our tests, it missed measured formation enthalpies by 0.07 eV per atom and volumes by 1% on average. Its competing phases and elements may have used any of our builds. Put on one zero, their energies agreed within 0.13 meV per atom in nine of ten, but about one magnetic run in fifty ended in another state."}, "notes": ["A learned potential took the relaxation's first steps, and DFT finished it. No distortion of lower symmetry was looked for, except any that an order of spins or orbitals brings, so the crystal may be unstable against one.", "The values with spin–orbit coupling rest on a further run, with no atom moved. All the others leave it out.", "The hull is built from a list of measured and predicted phases of these elements, in the same method. Most of those were relaxed by a learned potential and then loosely by DFT, which in a few left the potential's cell as it was.", "In our tests the cohesive energies of 22 transition metals missed by 0.4 eV per atom on average, and a compound carries its elements' errors in proportion.", "Without spin–orbit coupling, which lowers free atoms of Tl, Pb, Bi and Po, the cohesive energy is too high.", "A label such as O1 counts that element's sites, in the structure's order.", "Our list of phases has no other structure of this formula, so none was compared.", "The gap in r²SCAN is typically 20 to 30% too narrow, by our tests."], "values": {"formation_energy_eV_per_atom": -2.601, "energy_above_hull_meV_per_atom": 0, "cohesive_energy_eV_per_atom": 5.52, "band_gap_eV": 2.59, "gap_is_direct": false, "least_direct_gap_eV": 2.9, "density_g_per_cm3": 6.75, "volume_Å3_per_atom": 13.99, "magnetic_order": "none", "formation_energy_with_spin_orbit_eV_per_atom": -2.592, "band_gap_with_spin_orbit_eV": 2.58, "least_direct_gap_with_spin_orbit_eV": 2.9, "dimensions_of_bonding": 3, "is_polar": false, "nearest_neighbours_Å": {"Nb–O": 1.99, "Tl–O": 2.24, "Sr–O": 2.49}, "neighbours": {"Tl": "6 O (2 at 2.24, 2 at 2.25 and 2 at 2.27 Å) [TlO₆ octahedron]", "Sr": "8 O at 2.49 to 2.92 Å [2 more O at 3.35 to 3.40 Å]", "Nb": "6 O (4 at 1.99 and 2 at 2.00 Å) [NbO₆ octahedron]", "O1": "1 Nb at 1.99 Å, 1 Tl at 2.24 Å and 2 Sr at 2.49 and 2.60 Å", "O2": "1 Nb at 1.99 Å, 1 Tl at 2.25 Å (Nb–O–Tl 153°) and 3 Sr (1 at 2.52, 1 at 2.79 and 1 at 2.88 Å)", "O3": "1 Nb at 2.00 Å, 1 Tl at 2.27 Å and 3 Sr (1 at 2.52, 1 at 2.76 and 1 at 2.92 Å)"}, "shortest_distances_of_other_pairs_Å": {"Tl–Sr": 3.38, "Sr–Nb": 3.39}, "lowest_mixture_of_other_formulas": [{"formula": "Sr5Nb4O15", "space_group": "P-3c1", "share_of_atoms": 0.4, "formation_energy_eV_per_atom": -3.215, "structure_is_from": "the Materials Project"}, {"formula": "Tl2SrO4", "space_group": "Pnma", "share_of_atoms": 0.35, "formation_energy_eV_per_atom": -1.486, "structure_is_from": "the Materials Project"}, {"formula": "Sr4Nb2O9", "space_group": "P6_3/m", "share_of_atoms": 0.25, "formation_energy_eV_per_atom": -3.182, "structure_is_from": "the Materials Project"}], "energy_above_that_mixture_meV_per_atom": 0}, "structure": {"cell": {"a": 5.784, "b": 5.892, "c": 10.04, "beta": 125.1}, "sites": [["Tl", "2a", 0, 0, 0], ["Sr", "4e", 0.2585, 0.0424, 0.749], ["Nb", "2d", 0.5, 0, 0.5], ["O", "4e", 0.1815, 0.0275, 0.2661], ["O", "4e", 0.265, 0.6928, 0.0414], ["O", "4e", 0.3581, 0.2251, 0.0479]], "relaxed_in": "r²SCAN", "before_relaxation": {"source": "a calculated one from the Alexandria database", "space_group": "P2_1/c", "cell": {"a": 5.842, "b": 5.98, "c": 10.162, "beta": 125.07}, "sites": [["Tl", "2a", 0, 0, 0], ["Sr", "4e", 0.259, 0.0455, 0.7483], ["Nb", "2d", 0.5, 0, 0.5], ["O", "4e", 0.1766, 0.0315, 0.2662], ["O", "4e", 0.2643, 0.6912, 0.043], ["O", "4e", 0.3634, 0.224, 0.0515]]}}, "notes_on_the_results": {"notes": ["Through its 6 O, Tl shares faces with 2 Sr, edges with 4 Sr, and corners with 2 Sr and 6 Nb. Through its 8 O, Sr shares faces with 1 Tl and 1 Nb, edges with 2 Tl, 4 Sr and 2 Nb, and corners with 1 Tl, 6 Sr and 1 Nb. Through its 6 O, Nb shares faces with 2 Sr, edges with 4 Sr, and corners with 6 Tl and 2 Sr.", "The formation energy is relative to hcp Tl, fcc Sr (ferromagnetic in r²SCAN, unlike the real metal; the moments lower that metal by about 8 meV per Sr atom), bcc Nb and O₂ molecules.", "The relaxed crystal is itself among the listed phases, one from Alexandria.", "No moments survive from a start with parallel spins.", "The band gap is indirect, from the zone-boundary point k = (0.5, 0, 0) to Γ. The least direct gap lies at Γ. Here k is in the reciprocal axes of the conventional cell."]}, "run_times": {"relaxation_and_ground_state": ["The learned potential PET-MAD, first guess at the structure, which DFT may not use (20 atoms): 15 s on 4 vCPUs (Intel Xeon).", "r²SCAN single point, 2 runs (20 atoms): 8 s (24 k-points) and 13 s (36 k-points, spin-polarised) on 4 vCPUs (Intel Xeon).", "r²SCAN single point (20 atoms, 150 k-points): 11 s on 16 vCPUs (Intel Xeon).", "r²SCAN relaxation (20 atoms, 36 k-points, 4 steps): 6 s on 16 vCPUs (Intel Xeon).", "r²SCAN single point with band energies, 2 runs (20 atoms, 36 k-points): 11 s (bands at 50 k-points) and 15 s (bands at 96 k-points) on 16 vCPUs (Intel Xeon).", "r²SCAN single point with band energies (20 atoms, 36 k-points, bands at 10 k-points): 12 s on 4 vCPUs (Intel Xeon).", "r²SCAN+SOC single point with band energies (20 atoms, 24 k-points, bands at 13 k-points): 15 s on 16 vCPUs (Intel Xeon).", "Together these used 19 vCPU-minutes."]}}